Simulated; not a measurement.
{"material": "amorphous SiO₂/largely crystalline HfO₂ with an oxide layer of 75% Be and 25% Sc", "family": "dipole layers between amorphous silica and largely crystalline hafnia", "design": {"dopant": "Sc", "codopant": "Be", "share": 75}, "added_cations_1e14_per_cm2": {"Be": 5.44, "Sc": 1.81}, "method": "Learned potentials made this structure. NEP89 quenched the two films, and PET-MAD relaxed them, and then, with every mass set to 25 u, melted the middle of the stack at 5000 K, held it at 3200 K for 4.5 ps, cooled it to 1400 K in 9 ps and then to 100 K, and relaxed it. r²SCAN at 500 eV (PAW, Γ point, dipole correction) then relaxed it for up to 12 steps, towards 0.12 eV/Å. Atoms tagged 0 stayed where the potentials put them, and those tagged 2 moved as one body. The undoped stacks' and crystalline oxides' values were calculated beforehand in the DFT code, with the same PAW files. A threshold shift is the vacuum step of a blank, which is the same stack with a layer of HfO₂, less this stack's.", "check_against_measurements": "This method missed its check: for six elements, differences between mean shifts were 0.32 V off, where 0.25 was allowed and predicting no change gives 0.44. That supports a large change's direction, and not its size. The other quantities are unchecked. No measured shift was compared for Be. Measured with Sc alone, in other stacks: −0.05 V for a whole film of its oxide, with fixed charge taken out (Adachi et al., ECS Transactions 11(4), 157, 2007).", "limits": "There is no silicon channel, gate metal or fixed charge, and the layer was put at the interface by hand. The potentials have no explicit long-range electrostatics. PET-MAD's energies favour large dipoles more than r²SCAN's do, so it probably exaggerates differences between layers. The slab's free faces can set its gap. The melt's height is fixed by an assumed volume for each oxide, which the added thickness mostly repeats.", "note": "This is one small glass. Its step scatters from glass to glass by 0.6 to 1.2 V, depending on the layer, so only the mean of many is a prediction. A state's shares are as the DFT code divides it among the atoms, and another division would give other shares.", "zero_of_the_shifts": "The blank only adds HfO₂ to HfO₂, which should shift nothing, yet its vacuum step lies 0.26 ± 0.05 V from that of the stack with no layer, for an unknown cause. So the zero of these shifts is unsure by about that much, and those from the blank were mostly more negative than the measured ones.", "threshold_shift_of_all_cells_V": {"mean": 0.051, "standard_error": 0.065, "cells": 128, "mean_from_the_stack_with_no_layer": 0.316}, "r2SCAN": {"vacuum_step_hafnia_less_silica_eV": -2.184, "slab_gap_eV": 4.273, "highest_filled_state_shares": {"O": 0.95, "Si": 0.03, "Hf": 0.0, "Sc": 0.0, "Be": 0.01}, "lowest_empty_state_shares": {"O": 0.39, "Si": 0.0, "Hf": 0.6, "Sc": 0.01, "Be": 0.0}, "threshold_shift_V": 0.722, "largest_force_left_eV_per_angstrom": 0.109, "dopants": {"Be": {"effective_coordination_number": 3.01, "oxygen_bond_angstrom": 1.566, "share_of_its_oxygens_on_Si": 0.65, "share_of_its_oxygens_on_Hf": 0.47}, "Sc": {"effective_coordination_number": 4.46, "oxygen_bond_angstrom": 2.06, "share_of_its_oxygens_on_Si": 0.45, "share_of_its_oxygens_on_Hf": 0.82}}, "Si_O_Si_bridges": 39, "oxygens_on_one_Si": 18, "O_O_bonds": 0}, "structure_from_the_learned_potentials": {"cell_angstrom": [10.5, 10.5, 28.0], "elements": "O Si O O O O O O O O O O O Si Si Si O O Si Si O O O O Si Si O Si Si O Si O Si O O O O Si O Si Si O O O Si O O O O O Si O O O O O O O Si O Si O Si O O Si Si Si Si O O O Hf O O Hf Hf O O O O O O O O O O O O Hf O O O Hf O Hf O O O O O O Hf O Hf O O Hf Hf Hf O O Hf O O O Hf Hf O O O O Hf O Hf Hf O Hf O Hf O Hf O O Hf Hf O O O Hf O O O Hf Sc Be Be Be Sc O O O O Be O O O Be Be O O", "tags": "01100111000100001100110111110001100100111000001010010110000111100011001111121122222111212221111211212221112211212222112211212122112221122211121211111111111111111", "positions_angstrom": [[9.02, 7.674, 6.161], [9.085, 8.847, 12.007], [3.924, 5.788, 12.218], [6.569, 7.898, 8.771], [5.704, 0.952, 7.813], [3.694, 7.821, 10.533], [5.5, 8.991, 17.23], [2.462, 1.466, 10.166], [7.184, 9.766, 6.223], [5.627, 4.313, 5.595], [6.888, 3.154, 7.48], [5.872, 2.811, 9.879], [9.786, 10.264, 6.121], [10.114, 6.482, 6.499], [3.222, 9.884, 6.441], [6.782, 3.162, 5.851], [9.044, 0.006, 11.853], [3.804, 4.742, 14.439], [4.653, 4.762, 6.861], [9.652, 3.538, 6.136], [5.7, 6.09, 10.476], [1.282, 6.859, 10.849], [3.261, 10.345, 7.993], [9.228, 6.89, 17.385], [6.457, 8.371, 13.649], [2.182, 7.821, 9.879], [1.768, 9.382, 9.787], [0.579, 6.651, 12.313], [9.175, 4.836, 8.757], [6.327, 1.685, 5.361], [5.993, 0.391, 6.289], [6.837, 1.633, 12.042], [1.092, 0.795, 14.176], [0.166, 2.249, 5.994], [3.303, 5.57, 6.436], [10.422, 8.156, 12.53], [5.41, 5.811, 7.826], [2.508, 6.942, 6.853], [5.256, 3.494, 12.481], [9.274, 4.142, 11.647], [7.676, 8.921, 9.44], [2.224, 7.022, 8.446], [3.272, 8.268, 6.361], [9.987, 6.098, 8.091], [8.67, 9.215, 6.651], [1.891, 0.118, 5.82], [8.503, 8.168, 10.663], [4.352, 3.371, 7.697], [9.89, 5.504, 12.33], [10.084, 5.055, 5.689], [0.534, 0.724, 6.523], [9.794, 4.266, 10.116], [1.067, 7.062, 6.142], [1.34, 2.042, 15.232], [1.608, 6.95, 17.524], [8.748, 9.251, 8.273], [8.274, 3.358, 5.28], [9.363, 3.619, 7.719], [5.638, 2.512, 8.286], [7.605, 4.173, 11.571], [0.138, 7.242, 18.146], [1.582, 6.342, 13.511], [3.806, 4.274, 12.794], [4.597, 10.316, 5.721], [0.81, 0.624, 8.153], [6.348, 6.304, 9.026], [6.415, 3.109, 11.377], [4.694, 6.938, 11.401], [2.168, 0.381, 9.043], [7.698, 5.417, 9.021], [7.05, 10.224, 10.128], [2.669, 3.333, 12.26], [7.138, 7.635, 17.359], [8.077, 8.558, 13.301], [7.318, 8.888, 19.036], [1.982, 0.74, 22.288], [2.213, 10.46, 18.573], [0.084, 5.922, 19.111], [3.731, 7.138, 22.72], [3.731, 9.946, 22.66], [7.23, 9.947, 22.668], [7.233, 1.889, 22.718], [3.731, 4.696, 22.665], [5.246, 1.654, 17.5], [7.132, 6.261, 18.903], [3.631, 8.873, 19.093], [8.971, 4.743, 20.712], [1.783, 4.156, 16.84], [8.98, 7.464, 20.904], [8.98, 0.742, 22.29], [5.48, 9.991, 20.706], [2.527, 1.776, 17.508], [4.202, 1.748, 14.568], [5.61, 10.453, 18.617], [5.061, 4.011, 16.837], [1.982, 5.99, 22.292], [5.342, 6.521, 17.02], [3.664, 6.151, 18.788], [8.97, 9.991, 20.706], [9.072, 3.235, 17.188], [7.229, 4.698, 22.673], [5.48, 4.742, 20.711], [5.482, 0.741, 22.292], [7.456, 5.142, 16.649], [5.376, 5.051, 18.615], [1.883, 9.952, 14.422], [3.731, 1.886, 22.718], [0.232, 3.327, 21.192], [0.507, 2.551, 17.216], [1.957, 5.024, 18.64], [1.979, 4.738, 20.71], [6.484, 7.237, 14.825], [3.733, 8.576, 21.189], [1.982, 2.212, 20.9], [5.481, 7.463, 20.907], [1.979, 9.987, 20.705], [3.672, 7.742, 17.401], [8.72, 4.972, 18.457], [0.229, 9.946, 22.658], [0.232, 7.138, 22.718], [6.558, 3.403, 14.877], [7.367, 1.209, 15.567], [0.232, 8.575, 21.188], [0.112, 8.681, 18.926], [7.231, 3.332, 21.195], [8.95, 10.18, 18.543], [7.233, 7.14, 22.72], [3.732, 3.327, 21.192], [7.074, 3.661, 18.923], [6.974, 2.685, 16.973], [0.233, 1.887, 22.717], [8.98, 5.993, 22.295], [5.484, 2.214, 20.906], [8.488, 9.287, 16.739], [6.018, 1.613, 14.043], [5.482, 5.992, 22.296], [8.981, 2.215, 20.904], [0.23, 4.697, 22.663], [2.553, 9.448, 16.893], [5.913, 5.25, 15.407], [3.756, 3.592, 19.059], [1.981, 7.461, 20.902], [0.469, 3.454, 19.032], [7.231, 8.581, 21.192], [3.21, 2.911, 15.785], [2.129, 2.017, 11.59], [7.639, 0.498, 11.25], [2.495, 9.017, 15.376], [8.366, 10.137, 14.955], [3.196, 7.565, 15.323], [9.588, 2.724, 12.28], [6.264, 9.939, 14.097], [9.938, 0.58, 14.229], [2.748, 6.404, 14.409], [0.185, 0.709, 18.129], [3.855, 0.857, 19.294], [5.542, 7.897, 12.418], [10.002, 1.276, 12.52], [3.887, 2.13, 18.363], [1.148, 1.197, 12.581], [7.478, 0.977, 18.376]]}, "structure_after_r2SCAN": {"cell_angstrom": [10.5, 10.5, 28.0], "elements": "O Si O O O O O O O O O O O Si Si Si O O Si Si O O O O Si Si O Si Si O Si O Si O O O O Si O Si Si O O O Si O O O O O Si O O O O O O O Si O Si O Si O O Si Si Si Si O O O Hf O O Hf Hf O O O O O O O O O O O O Hf O O O Hf O Hf O O O O O O Hf O Hf O O Hf Hf Hf O O Hf O O O Hf Hf O O O O Hf O Hf Hf O Hf O Hf O Hf O O Hf Hf O O O Hf O O O Hf Sc Be Be Be Sc O O O O Be O O O Be Be O O", "tags": "01100111000100001100110111110001100100111000001010010110000111100011001111121122222111212221111211212221112211212222112211212122112221122211121211111111111111111", "positions_angstrom": [[9.02, 7.674, 6.161], [9.019, 8.792, 11.977], [3.712, 5.66, 11.996], [6.569, 7.898, 8.771], [5.704, 0.952, 7.813], [3.656, 7.83, 10.526], [5.348, 8.786, 17.055], [2.481, 1.465, 10.152], [7.184, 9.766, 6.223], [5.627, 4.313, 5.595], [6.888, 3.154, 7.48], [5.85, 2.8, 9.868], [9.786, 10.264, 6.121], [10.114, 6.482, 6.499], [3.222, 9.884, 6.441], [6.782, 3.162, 5.851], [8.94, -0.044, 11.865], [3.718, 4.716, 14.306], [4.653, 4.762, 6.861], [9.652, 3.538, 6.136], [5.675, 6.062, 10.458], [1.213, 6.874, 10.814], [3.261, 10.345, 7.993], [9.089, 6.679, 17.188], [6.377, 8.215, 13.634], [2.146, 7.829, 9.866], [1.745, 9.391, 9.784], [0.51, 6.622, 12.267], [9.175, 4.836, 8.757], [6.327, 1.685, 5.361], [5.993, 0.391, 6.289], [6.762, 1.594, 12.006], [1.059, 0.616, 14.04], [0.166, 2.249, 5.994], [3.303, 5.57, 6.436], [10.353, 8.123, 12.528], [5.41, 5.811, 7.826], [2.508, 6.942, 6.853], [5.156, 3.484, 12.395], [9.219, 4.107, 11.635], [7.66, 8.922, 9.416], [2.224, 7.022, 8.446], [3.272, 8.268, 6.361], [9.987, 6.098, 8.091], [8.67, 9.215, 6.651], [1.891, 0.118, 5.82], [8.473, 8.133, 10.621], [4.352, 3.371, 7.697], [9.801, 5.492, 12.292], [10.084, 5.055, 5.689], [0.534, 0.724, 6.523], [9.76, 4.219, 10.113], [1.067, 7.062, 6.142], [1.286, 1.87, 15.084], [1.466, 6.728, 17.323], [8.748, 9.251, 8.273], [8.274, 3.358, 5.28], [9.363, 3.619, 7.719], [5.638, 2.512, 8.286], [7.552, 4.139, 11.573], [-0.003, 7.026, 17.942], [1.498, 6.249, 13.447], [3.683, 4.198, 12.682], [4.597, 10.316, 5.721], [0.81, 0.624, 8.153], [6.348, 6.304, 9.026], [6.36, 3.086, 11.366], [4.588, 6.838, 11.346], [2.168, 0.381, 9.043], [7.698, 5.417, 9.021], [7.004, 10.21, 10.095], [2.538, 3.222, 12.257], [7.009, 7.432, 17.149], [7.975, 8.433, 13.222], [7.169, 8.68, 18.854], [1.832, 0.506, 22.096], [2.059, 10.25, 18.394], [-0.061, 5.722, 18.932], [3.581, 6.905, 22.528], [3.581, 9.712, 22.469], [7.08, 9.714, 22.477], [7.082, 1.655, 22.527], [3.581, 4.462, 22.474], [5.094, 1.444, 17.319], [6.992, 6.047, 18.714], [3.473, 8.655, 18.914], [8.821, 4.509, 20.52], [1.653, 3.953, 16.665], [8.83, 7.23, 20.713], [8.83, 0.508, 22.099], [5.33, 9.757, 20.515], [2.385, 1.567, 17.365], [4.078, 1.625, 14.404], [5.465, 10.238, 18.434], [4.938, 3.812, 16.662], [1.831, 5.757, 22.101], [5.203, 6.3, 16.856], [3.515, 5.936, 18.615], [8.82, 9.758, 20.515], [8.939, 3.024, 17.034], [7.079, 4.464, 22.482], [5.33, 4.508, 20.52], [5.332, 0.507, 22.1], [7.333, 4.92, 16.49], [5.232, 4.846, 18.443], [1.92, 9.808, 14.212], [3.581, 1.653, 22.527], [0.082, 3.093, 21.001], [0.368, 2.342, 17.022], [1.807, 4.815, 18.458], [1.829, 4.504, 20.518], [6.497, 7.128, 14.853], [3.583, 8.342, 20.998], [1.832, 1.978, 20.709], [5.331, 7.23, 20.715], [1.828, 9.753, 20.514], [3.539, 7.532, 17.229], [8.578, 4.767, 18.279], [0.079, 9.712, 22.466], [0.082, 6.905, 22.527], [6.438, 3.2, 14.748], [7.276, 1.027, 15.438], [0.082, 8.342, 20.997], [-0.03, 8.456, 18.74], [7.081, 3.098, 21.004], [8.802, 9.972, 18.376], [7.083, 6.906, 22.529], [3.582, 3.094, 21.0], [6.932, 3.449, 18.759], [6.844, 2.486, 16.825], [0.083, 1.653, 22.526], [8.83, 5.759, 22.104], [5.334, 1.98, 20.715], [8.358, 9.092, 16.579], [5.895, 1.414, 13.938], [5.332, 5.758, 22.105], [8.831, 1.982, 20.713], [0.08, 4.463, 22.472], [2.396, 9.244, 16.718], [5.814, 5.055, 15.26], [3.616, 3.363, 18.873], [1.831, 7.227, 20.711], [0.341, 3.238, 18.844], [7.081, 8.347, 21.001], [3.114, 2.723, 15.689], [2.043, 1.938, 11.55], [7.571, 0.47, 11.223], [2.451, 8.853, 15.198], [8.298, 9.982, 14.83], [3.163, 7.423, 15.156], [9.527, 2.689, 12.28], [6.14, 9.78, 14.014], [9.921, 0.397, 14.196], [2.712, 6.227, 14.291], [0.032, 0.5, 17.933], [3.715, 0.627, 19.127], [5.412, 7.652, 12.497], [9.923, 1.229, 12.459], [3.748, 1.893, 18.205], [1.039, 1.076, 12.461], [7.333, 0.765, 18.216]]}, "run_times": ["melt and quench of 2 cells with the learned potential PET-MAD, 64 runs (161 atoms): 1,920 to 4,810 s each on 4 vCPUs (AMD EPYC, Intel Xeon).", "r²SCAN relaxation, 128 runs (161 atoms): 111 to 1,269 s each on 16 vCPUs (AMD EPYC, Intel Xeon).", "HSE06 single point, 4 runs (161 atoms): 605 to 812 s each on 16 vCPUs (AMD EPYC, Intel Xeon)."]}